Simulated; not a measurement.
{"formula": "BiVO4", "space_group": "I4_1/amd", "property": "the elastic constants, and the bulk, shear and Young's moduli, in a hybrid", "method": {"name": "small strains in a hybrid, starting from the crystal as relaxed in HSEsol", "program": "dft", "run_in": "HSEsol", "as_run": ["The DFT code strained the relaxed crystal in HSEsol. Its stresses are corrected for a coarse k-mesh by runs of r²SCAN."], "by_quantity": ["bulk modulus: HSEsol, Hill's mean"], "in_general": "The crystal is strained slightly along each independent direction, in the hybrid that relaxed it and its own magnetic order. Each cell's atoms are relaxed on a coarse k-mesh, and r²SCAN's change of stress on a fine one corrects for that, except in a magnetic or correlated insulator, or where a strain nearly closes r²SCAN's gap. The moduli are Hill's means at 0 K. The DFT code relaxes the crystal and each strained cell's atoms, and gives the stresses. Our own scripts combine them and fit the constants."}, "notes": ["The DFT code strained the relaxed crystal in HSEsol. Its stresses are corrected for a coarse k-mesh by runs of r²SCAN."], "caution": "Some of these results are doubtful; see the notes after them.", "values": {"bulk_modulus_in_GPa": 133, "shear_modulus_in_GPa": 40, "Young's_modulus_in_GPa": 110}, "structure": {"origin_choice": 2, "cell": {"a": 7.245, "c": 6.368}, "sites": [["Bi", "4a", 0, 0.75, 0.125], ["V", "4b", 0, 0.25, 0.375], ["O", "16h", 0, 0.0697, 0.2059]], "relaxed_in": "HSEsol", "starting_structure": "a measured one from the Crystallography Open Database"}, "notes_on_the_results": {"notes": ["Elastic constants in GPa (atoms relaxed under strains of about 1%, x along a and y in the plane of a and b): C₁₁ = 214, C₁₂ = 51.1, C₁₃ = 97.4, C₃₃ = 314, C₄₄ = 40.0, C₆₆ = 10.5.", "A polycrystal, by Hill's mean: bulk modulus 133 GPa, shear modulus 40.3 GPa, Young's modulus 110 GPa, Poisson's ratio 0.36. The crystal is so anisotropic that the mean is only a rough guide, since Reuss's and Voigt's bounds put the shear modulus between 29.4 and 51.3 GPa.", "Held at HSEsol's lattice and not its own, and with its atoms relaxed, r²SCAN gives a bulk modulus of 143 GPa and a shear modulus of 37.0 GPa."]}, "run_times": {"this_calculation": ["r²SCAN relaxation in a fixed cell for the elastic constants (12 atoms, 5×5×5 k-mesh, 4 steps): 11 s on 4 vCPUs (AMD EPYC).", "r²SCAN relaxation in a fixed cell for the elastic constants, 4 runs (12 atoms, 5×5×5 k-mesh): from 7 s (4 steps) to 28 s (7 steps) on 16 vCPUs, summing to 62 s.", "HSEsol relaxation in a fixed cell for the elastic constants, 4 runs (12 atoms, 3×3×3 k-mesh): from 41 s (3 steps) to 3.9 min (8 steps) on 16 vCPUs, summing to 9.2 min.", "r²SCAN single point for the elastic constants, 8 runs (12 atoms): from 5 s (3×3×3 k-mesh) to 9 s (5×5×5 k-mesh) on 4 vCPUs (AMD EPYC), summing to 55 s.", "Together these used 2.8 vCPU-hours."]}}